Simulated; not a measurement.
{"formula": "K2Ta2O3F6", "space_group": "Pnma", "property": "Bader charges", "method": {"name": "r²SCAN, with Bader's analysis of the density", "program": "our DFT code", "known_error": "In our tests on over 100 crystals, our DFT code's and VASP's mean charges of an element differed by 0.01 e in the median, and by about 0.3 e at most, in perchlorates, where our DFT code's match a calculation with all the electrons."}, "notes": ["A Bader charge is not an oxidation state: in a salt it's usually smaller, and in an alloy it also counts how the atoms share the space.", "Our own script averages the atoms' charges, and gives any maximum of the density on a bond between two like atoms of a non-metal or metalloid to those atoms.", "The values leave out spin–orbit coupling.", "The remaining notes are on the crystal's structure and ground state.", "In a wide-gap oxide of Ti, V, Nb, Ta, Mo or W, the gap in r²SCAN is typically 0 to 15% below the measured edge of absorption, by our tests.", "With spin–orbit coupling a gap in r²SCAN is usually too narrow, so it needn't be nearer the real one than the gap without."], "caution": "The crystal's structure or ground state is in some doubt; see the notes after the results.", "structure": {"cell": {"a": 10.192, "b": 5.598, "c": 14.405}, "sites": [["K", "4c", 0.0615, 0.25, 0.0985], ["K", "4c", 0.2551, 0.25, 0.7906], ["Ta", "4c", 0.2198, 0.25, 0.5081], ["Ta", "4c", 0.4348, 0.25, 0.1507], ["O", "4c", 0.1063, 0.25, 0.4025], ["O", "8d", 0.1337, -0.0011, 0.573], ["F", "4c", 0.2655, 0.25, 0.2187], ["F", "4c", 0.3573, 0.25, 0.6051], ["F", "8d", 0.0132, 0.5124, 0.7436], ["F", "8d", 0.1634, 0.5142, 0.9471]], "relaxed_in": "r²SCAN", "starting_structure": "a measured one from the Crystallography Open Database"}, "values": {"mean_charges_e": {"K": 0.92, "Ta": 3.16, "O": -1.22, "F": -0.75}, "mean_basin_volumes_Å3": {"K": 19.9, "Ta": 8.9, "O": 16.3, "F": 16.0}}, "ground_state": {"method": "r²SCAN", "program": "our DFT code", "energy_above_hull_meV_per_atom": 0, "magnetic_order": "none"}, "notes_on_the_results": {"notes": ["The remaining notes are on the crystal's structure and ground state.", "The ground state's band edges weren't searched for again with spin–orbit coupling, so its gap with that may be too wide."]}, "run_times": {"this_property": ["Our DFT code, r²SCAN single point with Bader charges (52 atoms, 48 k-points): 38 s on 16 vCPUs (AMD EPYC)."]}}